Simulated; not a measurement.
{"formula": "HfRh5P", "space_group": "P4/mmm", "property": "orbital make-up of the electronic states", "method": {"name": "r²SCAN, with Löwdin's projections of the states", "program": "our DFT code", "known_error": "In our tests on 61 crystals, our DFT code and VASP agreed within 0.05 eV on a centre and 1 point on a share nine times in ten, but another choice of orbitals often changes a share by 10 to 60% of itself, and typically moves a centre by 0.1 eV, or by 0.3 for an early metal's d and 0.7 for a metal's p."}, "notes": ["Our DFT code projects the states on free atoms' orbitals, made orthogonal by Löwdin's method, and our own script averages over energy, so counts and shares are approximate.", "A shell's centre is the mean energy of the middle 80% of its filled states, over all its element's atoms, and its marks are the means around their 10% and 90% points. Its count includes its share of the bonds, so a formally empty shell has one too.", "Energies are from the Fermi level, and states are counted down to −12 eV, or −17 for Hf 5d and P 3p. A shell may have gaps between its marks, so its centre is a mean and needn't be a level. Weight in a distant band can pull a mark far out, and the centre too.", "Densities of states are of both spins, and are converged to about 5%, except beside narrow peaks and in dips. Those at the Fermi level are averaged over about 0.1 eV, so beside a steep edge they take in its tail.", "The rest of the states lies in shells that aren't named, such as most elements' outer s, or in no orbital, as between the atoms. Most metals' empty p shells aren't projected on, so their neighbours' counts and shares take in part of that weight.", "These states are calculated without spin–orbit coupling, which would split Hf 5d."], "values": {"filled_shells": {"Hf 5d": {"electrons_per_atom": 2.9, "centre_eV": -2.76, "lower_mark_eV": -4.7, "upper_mark_eV": -0.7}, "Rh 4d": {"electrons_per_atom": 8.2, "centre_eV": -2.64, "lower_mark_eV": -4.9, "upper_mark_eV": -0.7}, "P 3p": {"electrons_per_atom": 3.4, "centre_eV": -5.33, "lower_mark_eV": -6.7, "upper_mark_eV": -1.4}}, "states_at_the_fermi_level_per_eV_per_atom": 0.52, "mean_states_per_eV_per_atom_in_ranges_from_the_fermi_level": {"−1.5 to 0 eV": 1.17, "−0.3 to 0 eV": 0.61, "0 to 0.3 eV": 0.67, "0 to 1.5 eV": 0.38}, "shares_at_the_fermi_level_percent": {"Rh 4d": 81, "Hf 5d": 5, "P 3p": 3, "the rest": 11}, "states_at_the_fermi_level_per_eV_per_atom_of_its_element": {"Hf 5d": 0.18, "Rh 4d": 0.59, "P 3p": 0.12}}, "structure": {"cell": {"a": 3.902, "c": 6.714}, "sites": [["Hf", "1a", 0, 0, 0], ["Rh", "1c", 0.5, 0.5, 0], ["Rh", "4i", 0, 0.5, 0.2972], ["P", "1d", 0.5, 0.5, 0.5]], "relaxed_in": "r²SCAN", "starting_structure": "a calculated one from the Alexandria database"}, "ground_state": {"method": "r²SCAN", "program": "our DFT code", "energy_above_hull_meV_per_atom": 13, "magnetic_order": "none"}, "notes_on_the_results": {"notes": ["Within 1.5 eV of the Fermi level the density of states, per eV and atom and averaged over about 0.1 eV, is highest (1.63) at −0.90 eV. Within 1.5 eV of the Fermi level it is lowest (0.10) at +1.30 eV."]}, "run_times": {"this_property": ["Our DFT code, r²SCAN single point with density of states (7 atoms, 486 k-points, 2,890-point k-mesh for the density of states): 42 s on 4 vCPUs (AMD EPYC)."]}}